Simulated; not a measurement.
{"formula": "Y3Os4Ge13", "space_group": "Pm-3n", "property": "orbital make-up of the electronic states", "method": {"name": "r²SCAN, with Löwdin's projections of the states", "program": "our DFT code", "known_error": "In our tests on 61 crystals, our DFT code and VASP agreed within 0.05 eV on a centre and 1 point on a share nine times in ten, but another choice of orbitals often changes a share by 10 to 60% of itself, and typically moves a centre by 0.1 eV, or by 0.3 for an early metal's d and 0.7 for a metal's p."}, "notes": ["Our DFT code projects the states on free atoms' orbitals, made orthogonal by Löwdin's method, and our own script averages over energy, so counts and shares are approximate.", "A shell's centre is the mean energy of the middle 80% of its filled states, over all its element's atoms, and its marks are the means around their 10% and 90% points. Its count includes its share of the bonds, so a formally empty shell has one too.", "Energies are from the Fermi level, and states are counted down to −12 eV, or −17 for Y 4d, Ge 4s and Ge 4p. A shell may have gaps between its marks, so its centre is a mean and needn't be a level. Weight in a distant band can pull a mark far out, and the centre too.", "Densities of states are of both spins, and are converged to about 5%, except beside narrow peaks and in dips. Those at the Fermi level are averaged over about 0.1 eV, so beside a steep edge they take in its tail.", "The rest of the states lies in shells that aren't named, such as most elements' outer s, or in no orbital, as between the atoms. Most metals' empty p shells aren't projected on, so their neighbours' counts and shares take in part of that weight.", "The d shell of Y is wide enough to take in part of the neighbours' states, so its weight in the filled states and at the Fermi level can be too high.", "These states are calculated without spin–orbit coupling, which would split Os 5d."], "structure": {"cell": {"a": 9.03}, "sites": [["Y", "6c", 0.25, 0, 0.5], ["Os", "8e", 0.25, 0.25, 0.25], ["Ge", "2a", 0, 0, 0], ["Ge", "24k", 0, 0.1439, 0.2944]], "relaxed_in": "r²SCAN", "starting_structure": "a calculated one from the Materials Project"}, "values": {"filled_shells": {"Y 4d": {"electrons_per_atom": 2.0, "centre_eV": -3.09, "lower_mark_eV": -8.8, "upper_mark_eV": -0.7}, "Os 5d": {"electrons_per_atom": 7.2, "centre_eV": -2.81, "lower_mark_eV": -5.7, "upper_mark_eV": -0.9}, "Ge 4s": {"electrons_per_atom": 1.4, "centre_eV": -8.53, "lower_mark_eV": -11.4, "upper_mark_eV": -3.4}, "Ge 4p": {"electrons_per_atom": 2.6, "centre_eV": -3.51, "lower_mark_eV": -8.4, "upper_mark_eV": -0.8}}, "states_at_the_fermi_level_per_eV_per_atom": 0.32, "mean_states_per_eV_per_atom_in_ranges_from_the_fermi_level": {"−1.5 to 0 eV": 0.59, "−0.3 to 0 eV": 0.31, "0 to 0.3 eV": 0.34, "0 to 1.5 eV": 0.28}, "shares_at_the_fermi_level_percent": {"Ge 4p": 50, "Os 5d": 27, "Y 4d": 13, "Ge 4s": 5, "the rest": 4}, "states_at_the_fermi_level_per_eV_per_atom_of_its_element": {"Y 4d": 0.28, "Os 5d": 0.43, "Ge 4s": 0.026, "Ge 4p": 0.24}}, "ground_state": {"method": "r²SCAN", "program": "our DFT code", "energy_above_hull_meV_per_atom": 37, "magnetic_order": "none"}, "notes_on_the_results": {"notes": ["Within 1.5 eV of the Fermi level the density of states, per eV and atom and averaged over about 0.1 eV, is highest (0.81) at −1.30 eV. Within 1.5 eV of the Fermi level it is lowest (0.20) at +1.20 eV."]}, "run_times": {"this_property": ["Our DFT code, r²SCAN single point with density of states (40 atoms, 4×4×4 k-mesh, 8×8×8 k-mesh for the density of states): 2.1 min on 16 vCPUs (Intel Xeon)."]}}